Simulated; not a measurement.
{"material": "amorphous Ti₂Y₂O₇ on Si", "family": "amorphous insulators on silicon, germanium and other cubic channels", "design": {"channel": "Si", "host": "Ti", "guest": "Y", "share": 0.5, "nitrogen": 0}, "what": "one cell of amorphous Ti₂Y₂O₇", "formula": "Ti18Y18O63", "method": "Quenched from the melt with the learned potential PET-MAD, which also gave the vibrations, and relaxed with its cell in r²SCAN (our DFT code). The gap with vibrations is from one snapshot, so its difference from the gap at rest is noisy. A gap is at Γ. It passes over one filled level for every 20 anions, and up to as many empty ones that are spread over fewer than ten atoms. The optical permittivity is from r²SCAN in VASP.", "check_against_measurements": {"summary": "This method failed its check, against internal photoemission from one group on 12 channels and photoemission from seven groups on silicon. Between channels, a change in the insulator's conduction edge over the channel's valence edge was 0.68 eV off (root mean square), where 0.5 was allowed and predicting no change gives 0.70. A change of insulator was 0.69 eV off for electrons, against 0.64, and 0.87 for holes, against 0.92. Without silica, both were about twice as far off as predicting no change. Against internal photoemission, the conduction edges of insulators other than silica lay 0.5 eV too low on silicon, on average, and 0.5 eV too high on germanium. Barriers for holes were 0.7 eV too high on average, and Al₂O₃'s and HfO₂'s on silicon 0.9 to 2.3 eV too high. Nine of the alloy channels weren't compared, SiGe among them. The channel's gap, which the barrier for electrons subtracts, is unchecked, as are the density, the permittivity and the bonds.", "properties": {}}, "caveats": ["By our own rule, a cell is partly crystallised if its cations' strongest Bragg peak is over half a perfect crystal's. Glassy ones have 0.15 to 0.4 of it, and some lie between.", "The hybrid's gaps of these glasses can miss those of real films by about 2 eV either way. Silica's is 9.9 eV against a measured 8.9 (Afanas'ev and Stesmans, 2000)."], "quench_ps": 13.8, "partly_crystallised": false, "density_g_cm3": 4.31, "optical_permittivity_zz": 4.113, "gap_ev": {"r2scan": 3.654, "hse06": 4.744, "dielectric_dependent_pbe0": 5.447, "dielectric_dependent_pbe0_with_vibrations": 5.186}, "cations": {"Ti": {"anions_around": 5.278, "median_bond_angstrom": 1.926}, "Y": {"anions_around": 6.889, "median_bond_angstrom": 2.334}}, "largest_force_left_ev_angstrom": 0.031, "structure_from_learned_potential": {"lattice_angstrom": [[11.027, 0.0, 0.0], [0.0, 11.027, 0.0], [0.0, 0.0, 11.027]], "sites_fractional": [["O", 0.4051, 0.1349, 0.0161], ["Ti", 0.5529, 0.4851, 0.9219], ["Ti", 0.9774, 0.5172, 0.962], ["O", 0.1227, 0.7995, 0.8438], ["O", 0.063, 0.6566, 0.0823], ["O", 0.0233, 0.103, 0.7594], ["O", 0.9149, 0.3835, 0.8859], ["Ti", 0.3663, 0.5036, 0.2832], ["O", 0.8642, 0.5485, 0.6228], ["O", 0.0999, 0.5556, 0.8597], ["Y", 0.571, 0.8073, 0.7632], ["O", 0.6126, 0.6454, 0.9043], ["O", 0.2614, 0.841, 0.4164], ["O", 0.2491, 0.2407, 0.8439], ["O", 0.8267, 0.2553, 0.5122], ["Ti", 0.7692, 0.6316, 0.5107], ["O", 0.4755, 0.3618, 0.3625], ["O", 0.7049, 0.9946, 0.1817], ["Y", 0.5993, 0.1263, 0.6783], ["O", 0.0947, 0.619, 0.3651], ["O", 0.0278, 0.3457, 0.4045], ["Ti", 0.593, 0.8837, 0.4827], ["O", 0.7445, 0.7282, 0.1329], ["O", 0.9653, 0.9085, 0.9984], ["Y", 0.3476, 0.8519, 0.2194], ["O", 0.8999, 0.1505, 0.9952], ["O", 0.2112, 0.0001, 0.8841], ["O", 0.8503, 0.4969, 0.3511], ["Y", 0.2532, 0.5597, 0.005], ["Y", 0.3065, 0.209, 0.1874], ["Ti", 0.0956, 0.8103, 0.0337], ["Y", 0.0398, 0.4952, 0.2357], ["O", 0.4894, 0.9125, 0.0939], ["O", 0.6478, 0.0939, 0.9358], ["O", 0.7509, 0.937, 0.4217], ["O", 0.3511, 0.389, 0.6019], ["O", 0.5262, 0.8402, 0.3474], ["Ti", 0.7517, 0.5729, 0.2316], ["O", 0.5847, 0.2967, 0.5799], ["O", 0.862, 0.5122, 0.1132], ["O", 0.7706, 0.2034, 0.7556], ["Y", 0.0176, 0.186, 0.5652], ["Ti", 0.7524, 0.7159, 0.9665], ["O", 0.4677, 0.8679, 0.5945], ["Y", 0.9811, 0.0497, 0.1519], ["Y", 0.0037, 0.6708, 0.7188], ["Ti", 0.5669, 0.3547, 0.2017], ["O", 0.8883, 0.1665, 0.2928], ["Y", 0.069, 0.2471, 0.9321], ["Y", 0.6803, 0.1219, 0.3373], ["O", 0.5959, 0.5275, 0.2326], ["Ti", 0.2668, 0.2668, 0.6741], ["O", 0.1566, 0.6355, 0.6045], ["O", 0.916, 0.7546, 0.5204], ["Y", 0.8363, 0.0138, 0.8533], ["Y", 0.0669, 0.8059, 0.3798], ["O", 0.7093, 0.3164, 0.2866], ["O", 0.8777, 0.6445, 0.8885], ["O", 0.1008, 0.4221, 0.0517], ["O", 0.3782, 0.562, 0.4498], ["Y", 0.1701, 0.4715, 0.4989], ["Ti", 0.4984, 0.4194, 0.5124], ["O", 0.5425, 0.1782, 0.196], ["Y", 0.7552, 0.3841, 0.6559], ["O", 0.1405, 0.8846, 0.1777], ["Ti", 0.3011, 0.8335, 0.8504], ["O", 0.7201, 0.8537, 0.8947], ["Y", 0.7524, 0.2754, 0.9411], ["Ti", 0.7596, 0.8529, 0.2592], ["O", 0.7467, 0.7007, 0.3524], ["Ti", 0.5594, 0.0507, 0.073], ["Ti", 0.8567, 0.9019, 0.571], ["Ti", 0.0982, 0.9503, 0.7538], ["O", 0.1334, 0.1676, 0.105], ["O", 0.621, 0.3845, 0.0434], ["O", 0.2791, 0.7732, 0.0041], ["O", 0.3279, 0.6327, 0.1923], ["Ti", 0.3465, 0.0976, 0.8686], ["O", 0.5518, 0.0567, 0.4845], ["O", 0.4035, 0.3933, 0.1485], ["Y", 0.3237, 0.7234, 0.5658], ["O", 0.6821, 0.7541, 0.5853], ["O", 0.4359, 0.9416, 0.8436], ["O", 0.7198, 0.9669, 0.6699], ["O", 0.2225, 0.9075, 0.6584], ["Ti", 0.8671, 0.3159, 0.3663], ["O", 0.6404, 0.5184, 0.5323], ["O", 0.1156, 0.3397, 0.6553], ["O", 0.398, 0.4825, 0.9006], ["O", 0.9823, 0.9899, 0.5145], ["O", 0.3297, 0.051, 0.2979], ["O", 0.6355, 0.4032, 0.8109], ["O", 0.4025, 0.1431, 0.7097], ["Y", 0.3401, 0.0172, 0.4924], ["O", 0.2168, 0.16, 0.5507], ["O", 0.2291, 0.4158, 0.3017], ["O", 0.9159, 0.8759, 0.2586], ["O", 0.3825, 0.7182, 0.7678], ["O", 0.9397, 0.8753, 0.7266]]}, "structure_after_r2scan": {"lattice_angstrom": [[10.989, 0.151, -0.155], [0.151, 11.072, -0.073], [-0.155, -0.073, 10.991]], "sites_fractional": [["O", 0.4034, 0.1385, 0.0141], ["Ti", 0.5516, 0.489, 0.9158], ["Ti", 0.9786, 0.5154, 0.9582], ["O", 0.1295, 0.7972, 0.8444], ["O", 0.0653, 0.6546, 0.0784], ["O", 0.0233, 0.1011, 0.7588], ["O", 0.9098, 0.3825, 0.8828], ["Ti", 0.3616, 0.5039, 0.2893], ["O", 0.87, 0.5447, 0.6212], ["O", 0.1007, 0.548, 0.8592], ["Y", 0.5738, 0.8089, 0.76], ["O", 0.6169, 0.645, 0.9008], ["O", 0.2609, 0.8415, 0.4153], ["O", 0.2446, 0.2364, 0.8397], ["O", 0.8308, 0.2609, 0.5141], ["Ti", 0.7732, 0.6245, 0.506], ["O", 0.4813, 0.37, 0.36], ["O", 0.7029, 0.0008, 0.1857], ["Y", 0.5994, 0.1296, 0.6774], ["O", 0.0912, 0.6179, 0.3649], ["O", 0.0255, 0.3527, 0.3965], ["Ti", 0.5937, 0.882, 0.4811], ["O", 0.7407, 0.7352, 0.1318], ["O", 0.9679, 0.9089, 0.9965], ["Y", 0.3471, 0.8518, 0.2194], ["O", 0.901, 0.1503, 0.9973], ["O", 0.2141, 0.9966, 0.8845], ["O", 0.8396, 0.5027, 0.3561], ["Y", 0.2549, 0.5508, 0.0148], ["Y", 0.3076, 0.2102, 0.1891], ["Ti", 0.0981, 0.8069, 0.0329], ["Y", 0.0359, 0.493, 0.236], ["O", 0.4875, 0.9189, 0.0979], ["O", 0.6474, 0.0957, 0.9378], ["O", 0.7496, 0.9387, 0.4218], ["O", 0.352, 0.3814, 0.5978], ["O", 0.5191, 0.8397, 0.348], ["Ti", 0.7476, 0.5808, 0.2286], ["O", 0.5919, 0.2957, 0.5747], ["O", 0.8592, 0.5185, 0.1115], ["O", 0.771, 0.2012, 0.7582], ["Y", 0.0178, 0.1789, 0.5642], ["Ti", 0.7548, 0.7151, 0.9661], ["O", 0.4691, 0.8696, 0.5924], ["Y", 0.9862, 0.0495, 0.154], ["Y", 0.0065, 0.6695, 0.7191], ["Ti", 0.564, 0.3597, 0.1971], ["O", 0.8923, 0.1646, 0.3001], ["Y", 0.0671, 0.2421, 0.9317], ["Y", 0.6779, 0.1266, 0.3431], ["O", 0.595, 0.5312, 0.2262], ["Ti", 0.2662, 0.2654, 0.6717], ["O", 0.1593, 0.6377, 0.6053], ["O", 0.9165, 0.7491, 0.5215], ["Y", 0.8361, 0.0117, 0.8547], ["Y", 0.0665, 0.8048, 0.3853], ["O", 0.7104, 0.3162, 0.2789], ["O", 0.8806, 0.6455, 0.8852], ["O", 0.0998, 0.4188, 0.053], ["O", 0.3776, 0.5611, 0.4565], ["Y", 0.169, 0.4712, 0.5006], ["Ti", 0.5009, 0.4215, 0.5149], ["O", 0.5373, 0.1832, 0.1979], ["Y", 0.7618, 0.3841, 0.6629], ["O", 0.1409, 0.8839, 0.1769], ["Ti", 0.3066, 0.8299, 0.8586], ["O", 0.722, 0.853, 0.8954], ["Y", 0.7504, 0.274, 0.9431], ["Ti", 0.7618, 0.8577, 0.2595], ["O", 0.7439, 0.7073, 0.3505], ["Ti", 0.5582, 0.0537, 0.0743], ["Ti", 0.8549, 0.8965, 0.5739], ["Ti", 0.0997, 0.9472, 0.7527], ["O", 0.1345, 0.1653, 0.1052], ["O", 0.614, 0.3857, 0.0388], ["O", 0.2847, 0.768, 0.0099], ["O", 0.3222, 0.6335, 0.2008], ["Ti", 0.3471, 0.0941, 0.8659], ["O", 0.5509, 0.0565, 0.4839], ["O", 0.3957, 0.4, 0.1461], ["Y", 0.3238, 0.7254, 0.5681], ["O", 0.6875, 0.755, 0.5821], ["O", 0.4382, 0.9392, 0.8467], ["O", 0.7201, 0.9668, 0.6714], ["O", 0.22, 0.9066, 0.6546], ["Ti", 0.866, 0.3174, 0.3663], ["O", 0.6408, 0.5199, 0.537], ["O", 0.1131, 0.3392, 0.6486], ["O", 0.3955, 0.4896, 0.8959], ["O", 0.9803, 0.983, 0.5202], ["O", 0.3275, 0.0521, 0.2973], ["O", 0.6293, 0.401, 0.8058], ["O", 0.4029, 0.1401, 0.709], ["Y", 0.3412, 0.0153, 0.4908], ["O", 0.2149, 0.1571, 0.5484], ["O", 0.2282, 0.4142, 0.305], ["O", 0.9182, 0.8793, 0.2593], ["O", 0.3892, 0.7207, 0.7673], ["O", 0.9405, 0.8722, 0.7295]]}, "run_times": ["r²SCAN and HSE06 on the channel's crystal in our DFT code (8 atoms): 26 s on 16 vCPUs (Intel Xeon).", "melt, quench and vibrations of the glass with PET-MAD, 6 runs (99 atoms): 2,020 to 2,360 s each on 4 vCPUs (AMD EPYC).", "r²SCAN relaxation of the glass in our DFT code, 6 runs (99 atoms): 101 to 805 s each on 16 vCPUs (AMD EPYC, Intel Xeon).", "levels of the glass in our DFT code, once with HSE06 and twice with dielectric-dependent PBE0, 6 runs (99 atoms): 215 to 1,195 s each on 16 vCPUs (AMD EPYC, Intel Xeon).", "melt and quench of the insulator on the channel with PET-MAD, 10 runs (214 atoms): 1,303 to 2,255 s each on 16 vCPUs (AMD EPYC).", "r²SCAN relaxation of the stack in our DFT code, 10 runs (214 atoms): 120 to 254 s each on 16 vCPUs (AMD EPYC, Intel Xeon)."]}